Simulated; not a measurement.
{"formula": "Rb2NaVI6", "space_group": "C2/m", "property": "effective masses", "method": {"name": "r²SCAN+U+rVV10 without spin–orbit coupling or phonons, as the bare bands' conductivity masses, averaged over each edge's carriers at 300 K", "program": "The DFT code and BoltzTraP2 26.3.1"}, "notes": ["A carrier's mass is the harmonic mean over directions.", "The distance to the next band is the least at one k-point, among the states within 0.1 eV of the edge.", "A density-of-states mass is that of one band with both spins which would hold as many carriers.", "Spin–orbit coupling on its heavy atoms can change the masses markedly.", "The moments are held in their order, which a real crystal may have lost at 300 K. Another order, even of nearly the same energy, can halve or double a heavy mass.", "Values are capped at 50 mₑ. A heavier mass is only rough, and the interpolation's noise can make it far too light.", "These masses can depend strongly on the U, and with the same U two codes differed by a quarter in one of our tests. Real carriers in such a crystal may hop as small polarons, which are left out.", "Coordinates of k are in the reciprocal axes of the conventional cell.", "The remaining notes are on the crystal's structure and ground state.", "In our tests on five chlorides and bromides, the gap in r²SCAN with a U was up to 1.5 eV too narrow.", "With spin–orbit coupling a gap in r²SCAN+U+rVV10 is usually too narrow, so it needn't be nearer the real one than the gap without.", "r²SCAN+U+rVV10 can choose the wrong magnetic order, or give one to a crystal that really has none.", "With a U, an order of the d orbitals can distort a crystal far more than it really does."], "caution": "Some of these results are doubtful; see the notes after them.", "structure": {"cell": {"a": 13.582, "b": 7.961, "c": 7.484, "beta": 102.59}, "sites": [["Rb", "4i", 0.3315, 0, 0.2609], ["Na", "2a", 0, 0, 0], ["V", "2c", 0, 0, 0.5], ["I", "4i", 0.1732, 0, 0.7959], ["I", "8j", 0.0875, 0.2458, 0.3208]], "relaxed_in": "r²SCAN+U+rVV10 (U = 1 eV on V)", "starting_structure": "a calculated one, made by putting other elements into a structure from the Materials Project or the Crystallography Open Database and relaxing it with the learned potential PET-OMat"}, "values": {"electron_mass_mₑ": 4.0, "electron_masses_by_direction_mₑ": {"along b": 1.4, "at 5° from c": 26, "at 5° from the normal to the bc plane": "over 50"}, "electron_density_of_states_mass_mₑ": 4.1, "effective_density_of_conduction_states_at_300_K_per_cm3": 2.1e+20, "conduction_bottom_at": "zone-boundary point k = (1, 0, −0.5)", "distance_to_the_next_conduction_band_of_its_spin_eV": 0.81, "distance_to_the_conduction_bottom_of_the_other_spin_eV": 1.27, "hole_mass_mₑ": 1.4, "hole_masses_by_direction_mₑ": {"at 17° from a": 0.86, "along b": 1.1, "at 17° from the normal to the ab plane": 6.8}, "hole_density_of_states_mass_mₑ": 1.8, "effective_density_of_valence_states_at_300_K_per_cm3": 6.1e+19, "valence_top_at": "Γ", "distance_to_the_next_valence_band_of_its_spin_eV": 0.0, "distance_to_the_valence_top_of_the_other_spin_eV": 0.04}, "ground_state": {"method": "r²SCAN+U+rVV10", "program": "dft", "energy_above_hull_meV_per_atom": 21, "magnetic_order": "ferromagnetic", "kind_of_order_is_decided_in_this_method": false}, "notes_on_the_results": {"notes": ["Electrons, whose edge lies at the zone-boundary point k = (1, 0, −0.5): 1.42 mₑ along b, 25.5 at 5° from c and 170 at 5° from the normal to the bc plane, with a harmonic mean of 4.00. Their density-of-states mass, that of one band with both spins which would hold as many carriers as all their valleys do, is 4.07 mₑ. At the edge's own wavevector, the next band of its spin lies 1.13 eV higher. Among the states within 0.1 eV of the edge, that vertical distance falls to about 0.81 eV. The other spin's edge lies about 1.27 eV higher.", "HSE06 puts the conduction bottom at zone-boundary point k = (0, 0, 0.5), so the electrons' masses may differ from these.", "The gap of these bands, 1.04 eV, is well under HSE06's, 1.87, but HSE06 can overstate the gaps of such compounds, so either may be the nearer.", "The remaining notes are on the crystal's structure and ground state.", "The crystal's relaxation moved far from the starting structure.", "The crystal's relaxation began in space group P-3m1 with 10 atoms in the primitive cell, and didn't keep that symmetry.", "The magnetic order is undecided, since the lowest states are too close to rank with confidence. The spins lie 7.5 Å or more apart and hardly couple, so they would be paramagnetic at all but the lowest temperatures.", "The gap depends on the order: in r²SCAN+U+rVV10 and on the same k-points, another state, with opposed spins and no net moment, has a gap that is 0.11 eV wider."], "on_the_method": {"known_error": "We have no test on magnets or on bands as narrow as its electrons', whose masses depend strongly on the functional and the U, and whose real carriers often hop as small polarons."}}, "run_times": {"this_property": ["r²SCAN+U+rVV10 single point with band energies, 6 runs (10 atoms, 144 k-points, spin-polarised): from 49 s (bands at 40 k-points) to 1.8 min (bands at 320 k-points) on 16 vCPUs (Intel Xeon), summing to 8.0 min.", "BoltzTraP2, band interpolation and Boltzmann transport (10 atoms, 13 bands, 723 irreducible k-points): 31 s on 4 vCPUs (AMD EPYC).", "Together these used 2.2 vCPU-hours."]}}